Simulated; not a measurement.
{"formula": "ScMgGaAl", "space_group": "Pmmm", "property": "relaxed structure and formation energy", "method": {"name": "r²SCAN", "program": "dft", "known_error": "On alloys and other crystals with few anions or none in our tests, it missed measured formation enthalpies by 0.05 eV per atom and volumes by 1.5% on average. Its competing phases and elements may have used any of our builds. Put on one zero, their energies agreed within 0.13 meV per atom in nine of ten, but about one magnetic run in fifty ended in another state."}, "notes": ["A learned potential took the relaxation's first steps, and DFT finished it. No distortion of lower symmetry was looked for, except any that an order of spins or orbitals brings, so the crystal may be unstable against one.", "The hull is built from a list of measured and predicted phases of these elements, in the same method. Most of those were relaxed by a learned potential and then loosely by DFT, which in a few left the potential's cell as it was.", "In our tests the cohesive energies of 22 transition metals missed by 0.4 eV per atom on average, and a compound carries its elements' errors in proportion.", "The states at the Fermi level are averaged over about 0.1 eV.", "Our list of phases has no other structure of this formula, so none was compared."], "structure": {"cell": {"a": 4.117, "b": 4.198, "c": 4.213}, "sites": [["Sc", "1a", 0, 0, 0], ["Mg", "1g", 0, 0.5, 0.5], ["Ga", "1f", 0.5, 0.5, 0], ["Al", "1d", 0.5, 0, 0.5]], "relaxed_in": "r²SCAN", "before_relaxation": {"source": "a calculated one from the Alexandria database", "space_group": "Pmmm", "cell": {"a": 4.135, "b": 4.228, "c": 4.232}, "sites": [["Sc", "1a", 0, 0, 0], ["Mg", "1g", 0, 0.5, 0.5], ["Ga", "1f", 0.5, 0.5, 0], ["Al", "1d", 0.5, 0, 0.5]]}}, "values": {"formation_energy_eV_per_atom": -0.424, "energy_above_hull_meV_per_atom": 28, "cohesive_energy_eV_per_atom": 3.47, "band_gap_eV": 0.0, "states_at_fermi_level_per_eV_per_atom": 0.28, "unenhanced_sommerfeld_coefficient_mJ_per_K2_per_mol_of_atoms": 0.65, "density_g_per_cm3": 3.79, "volume_Å3_per_atom": 18.2, "magnetic_order": "none", "dimensions_of_bonding": 3, "is_polar": false, "nearest_neighbours_Å": {"Mg–Al": 2.94, "Sc–Ga": 2.94}, "neighbours": {"Sc": "4 Ga at 2.94 Å, 4 Al at 2.95 Å and 4 Mg at 2.97 Å [cuboctahedron]", "Mg": "4 Al at 2.94 Å, 4 Ga at 2.95 Å and 4 Sc at 2.97 Å [cuboctahedron]", "Ga": "4 Sc at 2.94 Å, 4 Mg at 2.95 Å and 4 Al at 2.97 Å [cuboctahedron]", "Al": "4 Mg at 2.94 Å, 4 Sc at 2.95 Å and 4 Ga at 2.97 Å [cuboctahedron]"}, "lowest_mixture_of_other_formulas": [{"formula": "Sc2Ga2Al", "space_group": "P4/mbm", "share_of_atoms": 0.5, "formation_energy_eV_per_atom": -0.663, "structure_is_from": "Alexandria"}, {"formula": "ScAl3", "space_group": "Pm-3m", "share_of_atoms": 0.2, "formation_energy_eV_per_atom": -0.481, "structure_is_from": "the Materials Project"}, {"formula": "Mg5Ga2", "space_group": "Ibam", "share_of_atoms": 0.175, "formation_energy_eV_per_atom": -0.142, "structure_is_from": "the Materials Project"}, {"formula": "Mg", "share_of_atoms": 0.125}], "energy_above_that_mixture_meV_per_atom": 28}, "notes_on_the_results": {"notes": ["The formation energy is relative to hcp Sc (ferromagnetic in r²SCAN, unlike the real metal; the moments lower that metal by about 40 meV per Sc atom), hcp Mg, α-Ga and fcc Al.", "No lower state came from starting with parallel or opposed spins."]}, "run_times": {"relaxation_and_ground_state": ["The learned potential PET-MAD, first guess at the structure, which DFT may not use (4 atoms): 9 s on 4 vCPUs (AMD EPYC).", "r²SCAN single point, 8 runs: from 6 s (4 atoms, 432 k-points, light settings) to 11 s (8 atoms, 216 k-points, spin-polarised, light settings) on 4 vCPUs (AMD EPYC), summing to 70 s.", "r²SCAN relaxation (4 atoms, 490 k-points, 5 steps): 10 s on 4 vCPUs (AMD EPYC).", "r²SCAN relaxation (4 atoms, 2,904 k-points, 6 steps): 18 s on 16 vCPUs (AMD EPYC).", "r²SCAN single point with band energies (4 atoms, 588 k-points, bands at 462 k-points): 12 s on 4 vCPUs (AMD EPYC).", "Together these used 12 vCPU-minutes."]}}